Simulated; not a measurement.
{"formula": "Ho2CdS4", "space_group": "Fd-3m", "property": "effective masses", "method": {"name": "r²SCAN+rVV10 without spin–orbit coupling or phonons, as the bare bands' conductivity masses, averaged over each edge's carriers at 300 K", "program": "Our DFT code and BoltzTraP2 26.3.1", "known_error": "We have no test with 4f electrons in the core, and in our tests against HSE06 with spin–orbit coupling, r²SCAN's mean masses were 8% off for the electrons of 12 semiconductors and 13% off for the holes of nine, which were mostly too light."}, "notes": ["The distance to the next band is the least at one k-point, among the states within 0.1 eV of the edge.", "Real 4f levels, which are left out, can lie within the gap, and then take the place of a band edge.", "Spin–orbit coupling splits a degenerate valence top, and in our tests on nine cubic crystals made the holes' density-of-states mass 1.8 times lighter.", "The remaining notes are on the crystal's structure and ground state.", "Ho is calculated as trivalent, with its 4f electrons held in the core, so their moment and levels are left out. Its PAW file is pslibrary's, regenerated with an added f projector that was set by agreement with VASP.", "The gap in r²SCAN+rVV10 is typically 20 to 30% too narrow, by our tests."], "structure": {"origin_choice": 2, "cell": {"a": 11.147}, "sites": [["Ho", "16c", 0, 0, 0], ["Cd", "8b", 0.375, 0.375, 0.375], ["S", "32e", 0.243, 0.243, 0.243]], "relaxed_in": "r²SCAN+rVV10", "starting_structure": "a calculated one from the Materials Project"}, "values": {"electron_mass_mₑ": 0.27, "electron_density_of_states_mass_mₑ": 0.26, "effective_density_of_conduction_states_at_300_K_per_cm3": 3.3e+18, "conduction_bottom_at": "Γ", "distance_to_the_next_conduction_band_eV": 1.12, "hole_mass_mₑ": 1.0, "hole_density_of_states_mass_mₑ": 2.6, "effective_density_of_valence_states_at_300_K_per_cm3": 1e+20, "valence_top_at": "Γ", "distance_to_the_next_valence_band_eV": 0.0}, "ground_state": {"method": "r²SCAN+rVV10", "program": "our DFT code", "energy_above_hull_meV_per_atom": 4, "magnetic_order_without_4f_moments": "none"}, "notes_on_the_results": {"notes": ["Three bands meet at the valence top."]}, "run_times": {"this_property": ["Our DFT code, r²SCAN+rVV10 single point with band energies (14 atoms, 3×3×3 k-mesh, bands at 16 k-points): 9 s on 4 vCPUs (AMD EPYC).", "Our DFT code, r²SCAN+rVV10 single point with band energies, 5 runs (14 atoms, 3×3×3 k-mesh): from 7 s (bands at 40 k-points) to 18 s (bands at 320 k-points) on 16 vCPUs (AMD EPYC), summing to 59 s.", "BoltzTraP2, band interpolation and Boltzmann transport (14 atoms, 4 bands, 202 irreducible k-points): 6 s on 4 vCPUs (Intel Xeon).", "Together these used 17 vCPU-minutes."]}}